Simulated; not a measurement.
{"formula": "InAlN2", "space_group": "I-42d", "property": "point defect", "of": {"defect": "N on Al's site"}, "method": {"name": "HSE06 supercell at one k-point, with the atoms held where r²SCAN left them after a search in PBEsol, and corrected for its size", "program": "VASP 6.6.1, with our DFT code for the band gap and the permittivities, and pydefect 0.10.1 for the correction", "known_error": "This sort of defect wasn't checked systematically, but donors' levels deeper than 0.1 eV were 0.3 eV from measured ones on average, and anion vacancies' 0.5 eV."}, "notes": ["Charges from +2 to 0 were calculated, in a supercell of 80 atoms whose images lie 10.3 Å apart. There, at one mean-value k-point, away from Γ, VASP relaxed nine defect structures with PBEsol, and then, with r²SCAN, the best at each charge that the defect held. A relaxation stops, often at its first step in the second functional, once it is predicted to gain under 4 meV more in the first or 8 meV in the second, and that gain is counted. One that runs out of steps may have up to 50 meV left. The size correction (after Kumagai and Oba) uses a static permittivity of 10.1 to 10.4 by axis.", "Only the nearest neighbours are listed, so longer bonds may be left out.", "The remaining notes are on the crystal's structure and ground state.", "The gap in r²SCAN is typically 20 to 30% too narrow, by our tests."], "caution": "Some of these results are doubtful; see the notes after them.", "structure": {"cell": {"a": 4.707, "c": 9.184}, "sites": [["In", "4a", 0, 0, 0], ["Al", "4b", 0, 0, 0.5], ["N", "8d", 0.2985, 0.25, 0.125]], "relaxed_in": "r²SCAN", "starting_structure": "a calculated one from the Alexandria database"}, "values": {"host_band_gap_eV": 2.54, "stable_charges": null, "transition_levels": [{"charges": "+2/+1", "above_valence_band_eV": 1.22, "below_conduction_band_eV": 1.32}, {"charges": "+1/0", "above_valence_band_eV": 2.29, "below_conduction_band_eV": 0.24}]}, "ground_state": {"method": "r²SCAN", "program": "our DFT code", "energy_above_hull_meV_per_atom": 35, "magnetic_order": "none"}, "notes_on_the_results": {"notes": ["VASP then ran HSE06 on three of the defect's structures and on the perfect cell, with the atoms held. Those are the states that were stable in r²SCAN or might become so, and the hybrid hasn't tested any other charge. The valence-band top is the perfect cell's highest level, moved by r²SCAN's step from its k-point to the true top, and the gap of 2.5 eV is HSE06's by our DFT code.", "The study in r²SCAN has these doubts. A separate search, for the crystal's doping limits, found this defect lower, with a formation energy at the valence-band top of 3.18 eV at a charge of +3. So which charges are stable isn't settled, nor is any level or energy that this undercuts. The hybrid ran only on its structures, so a level beside a charge of +3 isn't settled here either.", "As the Fermi level rises through the gap, the defect's charge seems to go from +2 to +1, then 0. (+2/+1) lies 1.22 eV above the valence-band top and 1.32 eV below the conduction-band bottom. (+1/0) lies 2.29 eV above the valence-band top and 0.24 eV below the conduction-band bottom. No negative state was found to be stable in the gap.", "Counting from the valence-band top, the study from r²SCAN's energies, in the same gap, has (+2/+1) at 1.16 eV; (+1/0) at 2.34 eV.", "At a charge of +2, it has 4 N at 1.55 Å, where Al had 4 N at 1.90 Å. At a charge of +1, with one unpaired electron and 52% of the atoms' spin on one N, it has 3 N at 1.46 Å, where Al had 4 N at 1.90 Å (of which 1 N is now 2.47 Å away), and lies 0.4 Å off the site. At a charge of 0, it has 3 N at 1.47 to 1.53 Å, where Al had 4 N at 1.90 Å (of which 1 N is now 3.02 Å away), and lies 0.9 Å off the site.", "No run was made at a negative charge, since the search stops where PBEsol shows no level of the defect's own for more electrons, so such a state isn't ruled out.", "HSE06 often makes so wide a gap too narrow, by a few tenths of an eV or, in the widest, by over 2 eV, so levels may lie further from one edge or both than is given, and one just inside the true gap may be missed.", "The remaining notes are on the crystal's structure and ground state.", "Another structure of this formula, one from the Materials Project in space group Pna2_1, lies 22 meV per atom below the crystal."]}, "run_times": {"this_property": ["Our DFT code, r²SCAN single point (8 atoms, 5×5×5 k-mesh): 5 s on 4 vCPUs (AMD EPYC).", "Our DFT code, HSE06 single point (8 atoms, 5×5×5 k-mesh): 16 s on 16 vCPUs (AMD EPYC).", "Our DFT code, r²SCAN single point with band energies (8 atoms, 6×6×6 k-mesh, bands at 4 k-points): 7 s on 4 vCPUs (AMD EPYC).", "Our DFT code, r²SCAN DFPT Γ-point phonons, permittivity and Born charges with their ground state (8 atoms, 128 k-points, further k-points of its own for the field's response): 21 s on 16 vCPUs (AMD EPYC).", "pydefect, finite-size charge corrections, 9 runs: 2 s each on 4 vCPUs, summing to 18 s.", "Its runs, timed or not, include those on the perfect crystal, and the semilocal search for the defect's structures."]}}